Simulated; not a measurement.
{"film": "amorphous In–Ga–Zn oxide (In:Ga:Zn = 2:2:1)", "defect": "one N in place of an O", "series": "N atoms in place of O in amorphous In–Ga–Zn oxide (In:Ga:Zn = 2:2:1), from site to site", "method": "Plane-wave PAW DFT in our DFT code, at the one k-point (¼, ¼, ¼) and at the film's own fixed lattice. r²SCAN found the structures, with the middle of a smooth cutoff at 330 eV in the searches and then at 540 eV. HSE06, DD-PBE0 and HISS are single points at those structures, at 510 eV. DD-PBE0 has 1/ε∞ = 0.278 of exact exchange, by the film's calculated ε∞, and HISS is a double range-separated hybrid. An even number of electrons was relaxed without spin, and then tested for a lower magnetic state in r²SCAN, but not in the hybrids. \"HSE06, relaxed\" is no single point, but has each structure converged again in HSE06. At each charge DFT relaxed starting structures about the site. Where a first round of those gave a form of the wanted sort, with an even number of electrons, a learned potential proposed more. The lowest form of that sort was taken, which needn't be the lowest in the cell. Where hops were searched, it then settled, step by step, into any lower minimum that it reaches with its charge kept, either over less than 0.2 eV or, if that minimum is no hop away, by a way no higher than its lowest hop. The film wasn't annealed about it. At −1 it's the ion N³⁻ at the chosen O's site, or within 2.5 Å of it. At 0 that N has one hole, and at +1 it's bonded to a neighbouring O, wherever the two then lie. A lone N with two holes, or one that is bonded to several O, wasn't searched. A single hole counts as trapped if two atoms have at least 0.45 of its spin in r²SCAN, by Hirshfeld's moments. r²SCAN tends to spread a hole, and to distort the film too little about it. It may find none where a hybrid would, and the hybrids' single points may bind one too weakly. That, or a missed form, would make the correlation energy U too low. A formation energy has the Fermi level at the same method's conduction edge, counts N from ½N₂ and O from ½O₂ at rest, and has Kumagai and Oba's correction for a charge's images. A level (q/q′) is the Fermi level at which those charges' lowest forms tie. Unless they say otherwise, levels are counted from the same method's conduction edge in the perfect cell, with its atoms at rest, so a positive one is in the band. The valence edge is that cell's highest filled level, and a level under it means that the holes would rather be in the band. Two charges' forms may lie at different places, and what is calculated from both then includes the energy of that move. The edges are from a 2×2×2 mesh through Γ. Electrons that spread over more than a quarter of the atoms are the band's, and give no value. Atoms' charges and spins, lengths and harmonic wavenumbers are r²SCAN's, the last with all but the defect's own atoms held. A free energy adds the ideal gases, those atoms' modes and an O₂'s spin states, less the chosen O's three modes for each O of the film that those atoms include or replace, and no other change in the film's vibrations or edges. To see whether the glass itself had relaxed, each of r²SCAN's forms was undone and relaxed, which can miss a gain. A form one hop away wasn't, and may include one. It's the end of a hop that was recorded, and others may end lower. In, Ga and Zn count as bonded to O, F or N within 2.65, 2.35 and 2.5 Å, and to Cl within 0.35 more. Two anions are bonded within 2.1 Å, or 2.3 with Cl. A metal's count of O leaves out an added O₂. Its bond to O is broken or made if it passes that length by 0.15 Å on both sides. Coordinates are in Å from the middle of the defect's anions, or from the O that has most of a lone hole, as are a form's distances to the chosen site and to other forms. The film's change leaves out any atom that is added or taken out, with its bonds.", "film's_making": "The film is modelled by 8 cubic, periodic and stoichiometric cells of 168 atoms, with no surface and no hydrogen of their own. A learned potential cooled each from a melt, at 10 K/ps from 1,900 to 700 K, at no pressure. r²SCAN relaxed the cells to zero pressure, though a cube keeps a shear stress of about 1 GPa, and aged them: it put a vacancy (neutral, and +2) or a proton at each O, or a hydride beside each metal atom, relaxed, undid that and relaxed again, and kept any form that was over 0.04 eV lower with no O–O or metal–metal bond. A wider search can still find lower ones. A sputtered or ALD film isn't made so, and its structure may differ.", "known_errors": "At 30 sites of ten such defects in three compositions, r²SCAN's search was repeated with up to twice the starts and other random shakes. Of their 55 forms, 51 kept their energy within 0.05 eV. The other four differed by 0.3 to 0.5 eV (20 to 35% of r²SCAN's mean gap), two each way, so a search can miss a lower form. In cells four times as large, relaxed again in r²SCAN at the lower cutoff and with no new search, 55 formation energies moved by 0.13 eV, and 39 levels by 0.12 (root mean squares; both about 9% of that gap). Those of charged added O, of two holes and of two trapped electrons moved by up to 0.5. At the same structures, 16 r²SCAN levels differed in VASP by 0.04 eV, and 47 formation energies by 0.08 (root mean squares; 3 and 6% of that gap). From each method's conduction edge, 27 two-electron levels of added O, and of N, F or Cl in an O's place, lay on average 0.60 eV higher in r²SCAN than in the RPA with G₀W₀'s edge, and 0.42 higher in HSE06 (20 and 14% of G₀W₀'s gap). DD-PBE0's and HISS's differed from the RPA's by 2 and 4% of it (root mean squares).", "lab_check": "No energy or level of this defect in an amorphous film was compared with a measurement, so those and their trends with composition are unchecked. In crystals, the enthalpies of making Zn₃N₂, GaN and InN from their metals' oxides and N₂, with O₂ given off, were compared with measured ones, at 298 K and with r²SCAN's harmonic modes. HSE06's were 8% too low (0.39 eV for each N; a root mean square), which misses our bar of 0.2 eV, DD-PBE0's 8%, r²SCAN's 6% and HISS's 3%. HSE06's changes between metals were off by 22% of the measured changes, within our bar of 50%. In crystalline ZnO, the (0/−1) level's depth under the conduction edge was compared with a measured optical threshold. HSE06's was 45% too shallow (0.95 eV), which misses our bar of 0.3 eV, r²SCAN's 72%, DD-PBE0's 30% and HISS's 27%, though a threshold can overstate a level's depth. There HSE06 puts most of the neutral form's hole on N, as is observed. The level's change between oxides is unchecked. HSE06's gap of amorphous InGaZnO₄ is 21% under measured ones, and DD-PBE0's and HISS's are 8 to 9% over.", "cell": {"atoms": "In28 Ga28 Zn14 O98", "side_Å": 12.92, "film's_density_g/cm³": 5.88}, "site": "cell 1, site 137 (InGa2), an O that was chosen at random, apart from its cell's others, though its defect then led to a lower form of the cell", "that_O_in_the_perfect_film": {"its_metals_(and_how_many_O_each_has)": "Ga at 1.86 Å (4 O), Ga at 1.92 Å (5 O), In at 2.17 Å (6 O)", "Bader_charge_e": -1.3, "electron's_potential_energy_over_the_mean_at_O_eV": -0.19, "atoms_within_3.5_Å_of_it_xyz": "O 0.00 0.00 0.00; Ga 0.11 0.95 -1.59; Ga -1.91 0.17 0.20; In 1.24 0.46 1.72; O -1.63 1.58 -1.29; O -1.86 -1.34 1.63; O 1.02 -1.67 2.11; Ga -0.44 -2.49 1.42; O 2.70 1.48 0.51; O 0.56 2.62 1.71; O -2.90 -0.69 -1.17; O 1.39 2.32 -1.71; O -2.58 1.15 1.62; O 0.43 0.22 -3.25; O -0.29 -3.31 -0.21"}, "cell's_gap_eV": {"r²SCAN": 1.39, "HSE06": 2.48, "DD-PBE0": 3.45, "HISS": 3.43, "HSE06, relaxed": 2.57}, "calculated_static_permittivity_in_the_correction": 12.5, "charges": [{"charge": "+1", "starting_structures": "34", "it_is": "N bonded to an O", "bonds": ["O–N at 1.468 Å"], "its_anions": [{"atom": "O", "its_metals_(and_how_many_O_each_has)": "Ga at 1.82 Å (4 O)", "Bader_charge_e": -0.84}, {"atom": "N", "its_metals_(and_how_many_O_each_has)": "Ga at 1.95 Å (4 O), Ga at 2.10 Å (4 O), In at 2.14 Å (5 O)", "Bader_charge_e": -0.9}], "from_the_chosen_site_Å": 0.71, "film's_change": {"furthest_move": "O by 3.69 Å", "move_over_0.5_Å": "11 O, 3 Zn and 1 In", "bonds_broken": "6 In–O, 3 Ga–O and 2 Zn–O", "bonds_made": "8 In–O, 3 Ga–O and 2 Zn–O"}, "atoms_within_3.5_Å_xyz": "O 0.32 -0.05 -0.66; N -0.32 0.05 0.66; Ga -0.04 1.47 -1.59; Ga -2.15 0.73 0.53; In 1.20 0.70 2.02; Ga -0.77 -1.73 1.68; O -0.56 -2.75 0.11; O -1.69 2.08 -0.89; O -2.37 -0.81 2.04; O 2.24 2.21 0.85; O 0.38 -1.16 3.04; In 1.33 -3.05 -0.65; O -3.28 -0.03 -0.87", "its_own_atoms'_wavenumbers_cm⁻¹": [900, 643, 583, 485, 336, 188], "highest_filled_Kohn–Sham_level,_where_it's_over_the_valence_edge_and_lies_at_the_defect,_from_the_conduction_edge_eV": {"r²SCAN": -0.72, "HSE06": -1.67, "DD-PBE0": -2.62, "HISS": -2.51}, "formation_energy_eV": {"r²SCAN": 5.22, "HSE06": 5.44, "DD-PBE0": 5.93, "HISS": 6.3}, "of_which_the_images'_correction_in_r²SCAN_eV": 0.09, "to_add_for_a_free_energy_eV": {"against": "1 bar of N₂ and 0.2 bar of O₂"}}, {"charge": "0", "starting_structures": "10, of which 3 shared their charge with a band, or had no bond to hold it and 4 trapped their charge on other atoms", "its_anions": [{"atom": "N", "its_metals_(and_how_many_O_each_has)": "Ga at 1.90 Å (3 O), Ga at 1.95 Å (4 O), In at 2.17 Å (5 O)", "Bader_charge_e": -1.16, "spin": 0.77}], "atoms_with_at_least_0.1_of_the_hole's_spin": [{"atom": "N", "its_metals_(and_how_many_O_each_has)": "Ga at 1.90 Å (3 O), Ga at 1.95 Å (4 O), In at 2.17 Å (5 O)", "Bader_charge_e": -1.16, "spin": 0.77, "is_the_defect's_own_atom": true}], "from_the_chosen_site_Å": 0.05, "film's_change": {"furthest_move": "Ga by 0.08 Å"}, "atoms_within_3.5_Å_xyz": "N 0.00 0.00 0.00; Ga 0.12 0.90 -1.67; Ga -1.94 0.07 0.18; In 1.27 0.42 1.71; O -1.62 1.54 -1.32; O -1.90 -1.43 1.65; O 0.99 -1.74 2.14; Ga -0.47 -2.57 1.47; O 2.72 1.48 0.50; O 0.54 2.60 1.67; O 1.39 2.29 -1.76; O -2.62 1.07 1.59; O -2.94 -0.73 -1.20; O -0.30 -3.32 -0.20; O 0.43 0.19 -3.33; Zn 1.48 3.14 0.11", "formation_energy_eV": {"r²SCAN": 4.53, "HSE06": 4.61, "DD-PBE0": 4.62, "HISS": 4.68, "HSE06, relaxed": 4.6}}, {"charge": "−1", "starting_structures": "24", "it_is": "a nitride ion", "its_anions": [{"atom": "N", "its_metals_(and_how_many_O_each_has)": "Ga at 1.88 Å (3 O), Ga at 1.95 Å (3 O), Ga at 1.96 Å (4 O), In at 2.21 Å (5 O)", "Bader_charge_e": -1.64}], "from_the_chosen_site_Å": 0.13, "film's_change": {"furthest_move": "Ga by 0.87 Å", "move_over_0.5_Å": "1 Ga", "bonds_broken": "1 Ga–O"}, "atoms_within_3.5_Å_xyz": "N 0.00 0.00 0.00; Ga 0.18 0.95 -1.61; Ga -0.21 -1.75 0.81; Ga -1.92 0.36 0.13; In 1.30 0.67 1.66; O -1.59 1.67 -1.40; O -1.84 -1.25 1.59; O 1.09 -1.50 2.05; O -0.17 -3.19 -0.30; O -2.93 -0.57 -1.21; O 1.42 2.38 -1.74; O 2.80 1.67 0.49; O -2.61 1.28 1.59; O 0.62 2.82 1.69; O 0.50 0.33 -3.33", "its_own_atoms'_wavenumbers_cm⁻¹": [769, 556, 436], "formation_energy_eV": {"r²SCAN": 3.81, "HSE06": 3.59, "DD-PBE0": 3.21, "HISS": 3.39, "HSE06, relaxed": 3.55}, "of_which_the_images'_correction_in_r²SCAN_eV": 0.11, "to_add_for_a_free_energy_eV": {"against": "1 bar of N₂ and 0.2 bar of O₂", "100 °C": -0.05}}], "between_the_charges'_forms_in_r²SCAN_Å": {"+1 and 0": 0.7, "+1 and −1": 0.7, "0 and −1": 0.2}, "levels_from_the_conduction_edge_eV": {"(+1/−1)": {"r²SCAN": -0.71, "HSE06": -0.92, "DD-PBE0": -1.36, "HISS": -1.45}, "(+1/0)": {"r²SCAN": -0.69, "HSE06": -0.83, "DD-PBE0": -1.31, "HISS": -1.62}, "(0/−1)": {"r²SCAN": -0.72, "HSE06": -1.02, "DD-PBE0": -1.41, "HISS": -1.29, "HSE06, relaxed": -1.05}}, "those_levels_over_the_valence_edge_eV": {"(+1/−1)": {"r²SCAN": 0.68, "HSE06": 1.55, "DD-PBE0": 2.09, "HISS": 1.98}, "(+1/0)": {"r²SCAN": 0.7, "HSE06": 1.64, "DD-PBE0": 2.13, "HISS": 1.81}, "(0/−1)": {"r²SCAN": 0.67, "HSE06": 1.46, "DD-PBE0": 2.04, "HISS": 2.15, "HSE06, relaxed": 1.52}}, "correlation_energy_U,_the_second_electron's_level_less_the_first's_eV": {"r²SCAN": -0.03, "HSE06": -0.19, "DD-PBE0": -0.09, "HISS": 0.33}, "stablest_of_these_charges_at_the_conduction_edge,_before_any_hop": {"r²SCAN": "−1", "HSE06": "−1", "DD-PBE0": "−1", "HISS": "−1"}, "those_methods_agree_on_it": true, "notes": ["Adding this defect and undoing it lowered the cell by 0.83 eV in r²SCAN, so the search began again from the lower cell, in which the chosen O may have moved, and all values are counted from that.", "At charge +1, a lower form was kept from the search before that. Its film's change may include the difference between the two cells.", "At charge +1, relaxing in HSE06 led to another structure, with a move of 0.7 Å, so that has no value."], "note_on_the_runs": "A run of rough relaxations has up to four, with the time of all and the steps of the longest.", "run_times": ["rough r²SCAN relaxations of a search, in our DFT code, 125 runs (168 atoms): 59 to 4,085 s each on 4 vCPUs (AMD EPYC, Intel Xeon).", "relaxations with a learned potential, and not DFT, 8 runs (168 atoms): 6 to 7 s each on one shared H100.", "r²SCAN relaxation and single point, in our DFT code, 7 runs (168 atoms): 191 to 453 s each on 8 vCPUs (AMD EPYC, Intel Xeon).", "single points in HSE06, DD-PBE0, HISS, with the search for lower states, in our DFT code, 4 runs (168 atoms): 42 to 97 s each on one H100.", "HSE06 relaxation and single point, in our DFT code, 4 runs (168 atoms): 23 to 45 s each on one H100.", "r²SCAN force constants by finite differences, in our DFT code, 3 runs (168 atoms): 189 to 416 s each on 8 vCPUs (AMD EPYC, Intel Xeon).", "the molecule N₂ in each method, with its modes, in our DFT code (2 atoms): 272 s on 8 vCPUs (Intel Xeon).", "the molecule O₂ in each method, in our DFT code (2 atoms): 53 s on one H100.", "rough r²SCAN relaxations of a search, in our DFT code (168 atoms): 8 s on one H200.", "single points in r²SCAN, HSE06, DD-PBE0, HISS, with the search for lower states, in our DFT code (168 atoms): 126 s on one H100.", "single points in HSE06, with the search for lower states, in our DFT code (168 atoms): 46 s on one H100.", "r²SCAN relaxation and single point, in our DFT code (168 atoms): 14 s on one H100."]}